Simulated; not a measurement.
{"formula": "TlIn2GaBr4", "space_group": "P2/m", "property": "relaxed structure and formation energy", "method": {"name": "r²SCAN+rVV10", "program": "our DFT code"}, "notes": ["A learned potential took the relaxation's first steps, and DFT finished it. No distortion of lower symmetry was looked for, except any that an order of spins or orbitals brings, so the crystal may be unstable against one.", "The values with spin–orbit coupling rest on a further run, with no atom moved. All the others leave it out. In our tests on six compounds, our DFT code and VASP differed by 0.01 eV per atom on average in the coupling's effect on the formation energy.", "The hull is built from a list of measured and predicted phases of these elements, in the same method. Most of those were relaxed by a learned potential and then loosely by DFT, which in a few left the potential's cell as it was.", "Without spin–orbit coupling, which lowers free atoms of Tl, Pb, Bi and Po, the cohesive energy is too high.", "A label such as In1 counts that element's sites, in the structure's order.", "The formation energy is relative to hcp Tl, fcc In, α-Ga and solid Br₂.", "Our list of phases has no other structure of this formula, so none was compared.", "Without spin–orbit coupling, the gap in r²SCAN+rVV10 of a halide of Tl or Pb is typically about 10% too narrow."], "structure": {"cell": {"a": 7.931, "b": 4.568, "c": 7.967, "beta": 109.27}, "sites": [["Tl", "1a", 0, 0, 0], ["In", "1f", 0, 0.5, 0.5], ["In", "1g", 0.5, 0, 0.5], ["Ga", "1e", 0.5, 0.5, 0], ["Br", "2m", 0.2622, 0, 0.7604], ["Br", "2n", 0.258, 0.5, 0.2457]], "relaxed_in": "r²SCAN+rVV10", "before_relaxation": {"source": "a calculated one from the Alexandria database", "space_group": "P2/m", "cell": {"a": 8.099, "b": 4.668, "c": 8.108, "beta": 109.38}, "sites": [["Tl", "1a", 0, 0, 0], ["In", "1f", 0, 0.5, 0.5], ["In", "1g", 0.5, 0, 0.5], ["Ga", "1e", 0.5, 0.5, 0], ["Br", "2m", 0.2618, 0, 0.7598], ["Br", "2n", 0.2579, 0.5, 0.2467]]}}, "values": {"formation_energy_eV_per_atom": -0.672, "energy_above_hull_meV_per_atom": 111, "cohesive_energy_eV_per_atom": 2.75, "band_gap_eV": 1.36, "gap_is_direct": true, "least_direct_gap_eV": 1.36, "density_g_per_cm3": 5.02, "volume_Å3_per_atom": 34.05, "magnetic_order": "none", "formation_energy_with_spin_orbit_eV_per_atom": -0.646, "band_gap_with_spin_orbit_eV": 1.28, "least_direct_gap_with_spin_orbit_eV": 1.28, "dimensions_of_bonding": 3, "is_polar": false, "nearest_neighbours_Å": {"Ga–Br": 3.16, "In–Br": 3.23, "Tl–Br": 3.25}, "neighbours": {"Tl": "6 Br at 3.25 Å [TlBr₆ octahedron]", "In1": "6 Br at 3.32 Å [InBr₆ octahedron]", "In2": "6 Br at 3.23 Å [InBr₆ octahedron]", "Ga": "6 Br (2 at 3.16 and 4 at 3.17 Å) [GaBr₆ octahedron]", "Br1": "2 Ga at 3.17 Å, 3 In (1 at 3.23 and 2 at 3.32 Å) and 1 Tl at 3.25 Å", "Br2": "1 Ga at 3.16 Å, 3 In (2 at 3.23 and 1 at 3.32 Å) and 2 Tl at 3.25 Å"}, "lowest_mixture_of_other_formulas": [{"formula": "InBr", "space_group": "Cmcm", "share_of_atoms": 0.5, "formation_energy_eV_per_atom": -0.741, "structure_is_from": "the Materials Project"}, {"formula": "TlGaBr3", "space_group": "P2_1/c", "share_of_atoms": 0.312, "formation_energy_eV_per_atom": -0.938, "structure_is_from": "Alexandria"}, {"formula": "TlBr", "space_group": "Pm-3m", "share_of_atoms": 0.125, "formation_energy_eV_per_atom": -0.954, "structure_is_from": "the Materials Project"}, {"formula": "Ga", "share_of_atoms": 0.062}], "energy_above_that_mixture_meV_per_atom": 111}, "notes_on_the_results": {"notes": ["Through its 6 Br, Tl shares edges with 2 Tl, 6 In and 4 Ga, and corners with 6 In. Through its 6 Br, In1 shares edges with 4 Tl, 6 In and 2 Ga, and corners with 6 Ga. Through its 6 Br, In2 shares edges with 2 Tl, 6 In and 4 Ga, and corners with 6 Tl. Through its 6 Br, Ga shares edges with 4 Tl, 6 In and 2 Ga, and corners with 6 In.", "No moments survive from a start with parallel spins.", "The band gap is direct, at the zone-boundary point k = (0.5, 0.5, −0.5). The valence bands are as high at Γ, to within 0.01 eV. Here k is in the reciprocal axes of the conventional cell."], "on_the_method": {"known_error": "On compounds with a large volume per atom in our tests, it missed measured formation enthalpies by 0.06 eV per atom and volumes by 1.7% on average. Its competing phases and elements may have used any of our builds. Put on one zero, their energies agreed within 0.13 meV per atom in nine of ten, but about one magnetic run in fifty ended in another state."}}, "run_times": {"relaxation_and_ground_state": ["The learned potential PET-MAD, first guess at the structure, which DFT may not use (8 atoms): 17 s on 4 vCPUs (AMD EPYC).", "Our DFT code, r²SCAN+rVV10 single point, 2 runs (8 atoms, 32 k-points): 9 s and 17 s (spin-polarised) on 4 vCPUs (Intel Xeon).", "Our DFT code, r²SCAN+rVV10 relaxation (8 atoms, 32 k-points, 6 steps): 19 s on 4 vCPUs (Intel Xeon).", "Our DFT code, r²SCAN+rVV10 relaxation (8 atoms, 128 k-points, 4 steps): 12 s on 16 vCPUs (Intel Xeon).", "Our DFT code, r²SCAN+rVV10 single point with band energies (8 atoms, 32 k-points, bands at 102 k-points): 6 s on 16 vCPUs (Intel Xeon).", "Our DFT code, r²SCAN+rVV10 single point with band energies (8 atoms, 32 k-points, bands at 23 k-points): 12 s on 4 vCPUs (Intel Xeon).", "Our DFT code, r²SCAN+rVV10+SOC single point with band energies (8 atoms, 32 k-points, bands at 11 k-points): 10 s on 16 vCPUs (Intel Xeon).", "Together these used 12 vCPU-minutes."]}}